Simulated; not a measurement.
{"formula": "BaAg2SnSeS3", "space_group": "P1", "property": "refractive index and optical absorption", "method": {"name": "r²SCAN+rVV10 by independent particles, moved to HSE06's gap, without excitons, local fields, phonons or spin–orbit coupling", "program": "dft", "known_error": "In our tests on 54 crystals with direct gaps over 1.2 eV, it missed the refractive index measured below the gap by 3% on average, while Abbe numbers were about a quarter too high, and absorption near the edge was often only half the measured."}, "notes": ["The onsets share the error of HSE06's gap. In our tests on 80 compounds of Cu or Ag, HSE06 missed the measured gap by 0.35 eV on average, and was usually too narrow.", "Coordinates of k are in the reciprocal axes of the conventional cell.", "The remaining notes are on the crystal's structure and ground state.", "r²SCAN+rVV10 puts Cu's and Ag's filled d levels too high, so such a compound's gap is typically 0.6 to 1.1 eV too narrow, and can close."], "caution": "Some of these results are doubtful; see the notes after them.", "values": {"refractive_index_at_long_wavelengths": 2.51, "electronic_permittivity": 6.29, "refractive_index_at_589_nm": 2.73, "refractive_index_at_589_nm_by_polarisation": {"at 47° from a": 2.57, "at 40° from b": 2.79, "at 44° from c": 2.82}, "birefringence_at_long_wavelengths": 0.17, "birefringence_at_589_nm": 0.244, "abbe_number": null, "onset_of_direct_absorption_at_1_per_μm_eV": 2.52, "onset_above_band_gap_eV": 1.32, "onset_of_direct_absorption_at_10_per_μm_eV": 3.01, "direct_absorption_at_589_nm_per_μm": 0.24, "efficiency_of_an_ideal_solar_cell_0.5_μm_thick_by_direct_absorption_percent": 7.3}, "structure": {"cell": {"a": 6.4, "b": 6.44, "c": 6.487, "alpha": 115.2, "beta": 111.86, "gamma": 101.19}, "sites": [["Ag", "1a", 0, 0, 0], ["Ag", "1a", 0.3861, 0.356, 1.0005], ["Ba", "1a", 0.7019, 0.1931, 0.512], ["Sn", "1a", 0.1956, 0.6853, 0.4907], ["Se", "1a", 0.2312, 0.7214, 0.9069], ["S", "1a", 0.1741, 0.0612, 0.5101], ["S", "1a", 0.5612, 0.6531, 0.4849], ["S", "1a", 0.8306, 0.3162, 0.105]], "relaxed_in": "r²SCAN+rVV10", "starting_structure": "a calculated one from the Open Quantum Materials Database"}, "ground_state": {"method": "r²SCAN+rVV10", "program": "dft", "energy_above_hull_meV_per_atom": 4, "magnetic_order": "none"}, "notes_on_the_results": {"notes": ["Every transition is moved up by 0.62 eV, which makes the least direct gap 1.69 eV, as in HSE06. The band gap in HSE06 is 1.21 eV, and without phonons nothing is absorbed between the two.", "The transition across r²SCAN+rVV10's least direct gap, at the zone-boundary point k = (0.5, 0.5, −0.5), is weak: its Kane energy 2|p|²/m is 0.07 eV, as a mean over polarisations. The first transition at that point whose mean Kane energy is 1 eV or more lies 1.40 eV higher.", "Direct absorption that is under 1 per μm, but can still matter in a thick piece, begins at the least direct gap of 1.69 eV.", "Some polarisation reaches 1 per μm at 2.35 eV, and at 2.69 eV all of them do, a spread of 0.34 eV. The first polarisation lies at 56° from b and the last at 46° from a, 89° apart.", "Up to 9 eV, the mean ε₂, smoothed, has peaks of 6.3 at 3.8 eV, 6.7 at 4.9 eV and 8.3 at 6.3 eV.", "Light of 589 nm lies above the direct gap, so the index there is the real part of a complex one, which we haven't tested and which can change fast with the wavelength. The mean index rises by 0.2308 from 656 to 486 nm, for an Abbe number of 7.5, which doesn't count, since the crystal absorbs at or near those wavelengths.", "Sunlight (AM1.5G) offers 39.6 mA/cm² above the band gap of 1.21 eV, of which a film 500 nm thick on a mirror, with no reflection at its front, absorbs 9.0 by direct transitions. With only the radiative loss of a perfect absorber with that gap, a film's efficiency would be 7.3%. With so indirect a gap a real film also absorbs with a phonon's help, as silicon does, and could be far more efficient."]}, "run_times": {"this_property": ["HSE06 single point with band energies (8 atoms, 100 k-points, bands at 1 k-point): 42 s on 16 vCPUs (AMD EPYC).", "r²SCAN+rVV10 single point with independent-particle optics, 2 runs (8 atoms, 180 k-points): 30 s (1 k-point for the optics, 18 empty bands) and 2.4 min (43 empty bands) on 16 vCPUs (AMD EPYC).", "Together these used 57 vCPU-minutes."]}}